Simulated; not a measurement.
{"formula": "La2Zn2Sn", "space_group": "P4/mbm", "property": "relaxed structure and formation energy", "method": {"name": "r²SCAN", "program": "dft", "known_error": "On alloys and other crystals with few anions or none in our tests, it missed measured formation enthalpies by 0.05 eV per atom and volumes by 1.5% on average. Its competing phases and elements may have used any of our builds. Put on one zero, their energies agreed within 0.13 meV per atom in nine of ten, but about one magnetic run in fifty ended in another state."}, "notes": ["A learned potential took the relaxation's first steps, and DFT finished it. No distortion of lower symmetry was looked for, except any that an order of spins or orbitals brings, so the crystal may be unstable against one.", "The values with spin–orbit coupling rest on a further run, with no atom moved. All the others leave it out.", "The hull is built from a list of measured and predicted phases of these elements, in the same method. Most of those were relaxed by a learned potential and then loosely by DFT, which in a few left the potential's cell as it was.", "The states at the Fermi level are averaged over about 0.1 eV.", "The formation energy is relative to double hcp La, hcp Zn and grey Sn.", "Our list of phases has no other structure of this formula, so none was compared.", "r²SCAN puts grey tin, the reference for Sn, about 0.1 eV per atom too far below white tin, the metal (against the real difference in Mehl et al., arXiv:2010.07168). So a metal's formation energy can be about 0.1 eV too high for each Sn atom, as our fit to measured intermetallics also finds, with a wide scatter. That changes its energy above the hull only where elemental Sn is a competing phase."], "values": {"formation_energy_eV_per_atom": -0.561, "energy_above_hull_meV_per_atom": 77, "cohesive_energy_eV_per_atom": 3.37, "band_gap_eV": 0.0, "states_at_fermi_level_per_eV_per_atom": 0.51, "unenhanced_sommerfeld_coefficient_mJ_per_K2_per_mol_of_atoms": 1.2, "density_g_per_cm3": 6.82, "volume_Å3_per_atom": 25.67, "magnetic_order": "none", "formation_energy_with_spin_orbit_eV_per_atom": -0.562, "band_gap_with_spin_orbit_eV": 0.0, "states_at_fermi_level_with_spin_orbit_per_eV_per_atom": 0.51, "dimensions_of_bonding": 3, "is_polar": false, "nearest_neighbours_Å": {"Zn–Zn": 2.51, "Zn–Sn": 2.92, "La–Zn": 3.19}, "neighbours": {"La": "6 Zn (2 at 3.19 and 4 at 3.25 Å), 4 Sn at 3.61 Å and 5 La (1 at 3.63 and 4 at 3.83 Å)", "Zn": "1 Zn at 2.51 Å, 2 Sn at 2.92 Å and 6 La (2 at 3.19 and 4 at 3.25 Å)", "Sn": "4 Zn at 2.92 Å and 8 La at 3.61 Å [cuboctahedron]"}, "lowest_mixture_of_other_formulas": [{"formula": "La4Sn3", "space_group": "I-43d", "share_of_atoms": 0.467, "formation_energy_eV_per_atom": -0.931, "structure_is_by_analogy": true}, {"formula": "LaZn4", "space_group": "Cmcm", "share_of_atoms": 0.333, "formation_energy_eV_per_atom": -0.372, "structure_is_from": "the Materials Project"}, {"formula": "LaZn2", "space_group": "Imma", "share_of_atoms": 0.2, "formation_energy_eV_per_atom": -0.4, "structure_is_from": "the Materials Project"}], "energy_above_that_mixture_meV_per_atom": 77}, "structure": {"cell": {"a": 7.333, "c": 4.773}, "sites": [["La", "4g", 0.1748, 0.6748, 0], ["Zn", "4h", 0.3789, 0.8789, 0.5], ["Sn", "2b", 0, 0, 0.5]], "relaxed_in": "r²SCAN", "before_relaxation": {"source": "a calculated one from the Alexandria database", "space_group": "P4/mbm", "cell": {"a": 7.384, "c": 4.751}, "sites": [["La", "4g", 0.1758, 0.6758, 0], ["Zn", "4h", 0.3784, 0.8784, 0.5], ["Sn", "2b", 0, 0, 0.5]]}}, "notes_on_the_results": {"notes": ["No lower state came from starting with parallel or opposed spins."]}, "run_times": {"relaxation_and_ground_state": ["The learned potential PET-MAD, first guess at the structure, which DFT may not use (10 atoms): 15 s on 4 vCPUs (Intel Xeon).", "r²SCAN single point, 8 runs (10 atoms): from 15 s (128 k-points, light settings) to 74 s (128 k-points, spin-polarised, light settings) on 4 vCPUs (Intel Xeon), summing to 4.0 min.", "r²SCAN single point, 3 runs (20 atoms, 64 k-points, spin-polarised, light settings): 5 to 9 s each on 16 vCPUs (AMD EPYC), summing to 22 s.", "r²SCAN relaxation (10 atoms, 144 k-points, 5 steps): 5 s on 16 vCPUs (AMD EPYC).", "r²SCAN single point with band energies (10 atoms, 180 k-points, bands at 106 k-points): 6 s on 16 vCPUs (AMD EPYC).", "r²SCAN single point with density of states (10 atoms, 64 k-points, 512-point k-mesh for the density of states): 28 s on 4 vCPUs (Intel Xeon).", "r²SCAN+SOC single point with density of states (10 atoms, 64 k-points, 512-point k-mesh for the density of states): 12 s on 16 vCPUs (AMD EPYC).", "Together these used 31 vCPU-minutes."]}}